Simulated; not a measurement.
{"formula": "Ag3Bi2SnSe6", "space_group": "C2/m", "property": "electric field gradients and quadrupole couplings", "method": {"name": "r²SCAN", "program": "dft", "known_error": "In our tests on 74 crystals, 83 quadrupole couplings of various elements lay typically 10% from the measured ones, and within 25% four times in five, though small ones can be far off."}, "notes": ["The gradients are for atoms at rest. Vzz is the tensor's principal value of largest size. A coupling is the size of eQVzz/h, for the isotope's tabulated quadrupole moment Q (Stone, IAEA, INDC(NDS)-0833, 2021, and for Bi arXiv:2503.19488). A site's number counts its element's sites in the structure's order. The gradients are calculated with harder PAW data than usual, which can change the gradients at elements other than Bi by about a tenth.", "Spin–orbit coupling is left out, which can move the gradients at and beside Bi and Sn. In our tests it moved some heavy elements' by next to nothing, and Bi's in Bi₂Se₃ by over half."], "caution": "Some of these results are doubtful; see the notes after them.", "values": {"sites": {"Ag1": {"Vzz_1e21_V_per_m2": -0.82, "asymmetry": 0.9}, "Ag2": {"Vzz_1e21_V_per_m2": 0.76, "asymmetry": 0.54}, "Bi": {"Vzz_1e21_V_per_m2": 1.61, "asymmetry": 0.72, "Vzz_axis": "at 48° to its shortest bond (to Se)", "isotope": "209Bi", "quadrupole_coupling_size_MHz": 16.4, "highest_NQR_line_MHz": 2.62}, "Sn": {"Vzz_1e21_V_per_m2": -0.55, "asymmetry": 0.88}, "Se1": {"Vzz_1e21_V_per_m2": 1.21, "asymmetry": 0.51}, "Se2": {"Vzz_1e21_V_per_m2": 1.07, "asymmetry": 0.05}, "Se3": {"Vzz_1e21_V_per_m2": -0.66, "asymmetry": 0.06}}}, "structure": {"cell": {"a": 17.752, "b": 4.119, "c": 8.135, "beta": 101.87}, "sites": [["Ag", "2a", 0, 0, 0], ["Ag", "4i", 0.3319, 0, 0.6644], ["Bi", "4i", 0.3349, 0, 0.1676], ["Sn", "2c", 0, 0, 0.5], ["Se", "4i", 0.1642, 0, 0.0919], ["Se", "4i", 0.1674, 0, 0.5757], ["Se", "4i", 0.4959, 0, 0.7523]], "relaxed_in": "r²SCAN", "starting_structure": "a calculated one from the Alexandria database"}, "ground_state": {"method": "r²SCAN", "program": "dft", "energy_above_hull_meV_per_atom": 14, "magnetic_order": "none"}, "notes_on_the_results": {"notes": ["At Bi, a coarser mesh of k-points changes the gradient by 5%.", "By Löwdin's projections, Bi's p orbital along the axis of Vzz holds 0.77 electrons, and the two across it 0.78 each on average. These counts move charge from anions to cations, so they compare only between sites with like neighbours, and to about 0.03 electron. In our tests an imbalance of under 0.2 electron followed the gradient poorly.", "At Ag1, Ag2, Sn, Se1, Se2 and Se3, a coarser mesh of k-points may change the gradient by up to a quarter, or by 0.04 × 10²¹ V/m² where it is small.", "Where the asymmetry is near 1, Vzz's sign and axis say little."]}, "run_times": {"this_property": ["r²SCAN single point with electric field gradients, 2 runs (12 atoms, 800 eV cutoff): 42 s (288 k-points) and 98 s (756 k-points) on 16 vCPUs (AMD EPYC).", "r²SCAN single point (12 atoms, 288 k-points): 20 s on 16 vCPUs (AMD EPYC).", "Together these used 43 vCPU-minutes."]}}